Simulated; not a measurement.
{"formula": "Pd2P", "space_group": "Pnma", "property": "electric field gradients and quadrupole couplings", "method": {"name": "r²SCAN", "program": "dft", "known_error": "In our tests on 74 crystals, 83 quadrupole couplings of various elements lay typically 10% from the measured ones, and within 25% four times in five, though small ones can be far off."}, "notes": ["The gradients are for atoms at rest. Vzz is the tensor's principal value of largest size. A site's number counts its element's sites in the structure's order."], "caution": "Some of these results are doubtful; see the notes after them.", "structure": {"cell": {"a": 6.29, "b": 3.519, "c": 7.913}, "sites": [["Pd", "4c", 0.0112, 0.25, 0.1402], ["Pd", "4c", 0.13, 0.25, 0.5996], ["P", "4c", 0.25, 0.25, 0.8883]], "relaxed_in": "r²SCAN", "starting_structure": "a calculated one from the Alexandria database"}, "values": {"sites": {"Pd1": {"Vzz_1e21_V_per_m2": null}, "Pd2": {"Vzz_1e21_V_per_m2": null}, "P": {"Vzz_1e21_V_per_m2": -2.12, "asymmetry": 0.07, "Vzz_axis": "at 42° to its shortest bond (to Pd)"}}}, "ground_state": {"method": "r²SCAN", "program": "dft", "energy_above_hull_meV_per_atom": 66, "magnetic_order": "none"}, "notes_on_the_results": {"notes": ["In 10²¹ V/m², Vzz comes out as −3.24 (asymmetry 0.55) at Pd1 and −1.2 (asymmetry 0.18) at Pd2. That isn't given as a value, since it's what is left of large parts that cancel, on which our codes have disagreed.", "Among the atoms of P, Vzz lies along 2 different directions.", "By Löwdin's projections, P's p orbital along the axis of Vzz holds 1.24 electrons, and the two across it 1.18 each on average. These counts move charge from anions to cations, so they compare only between sites with like neighbours, and to about 0.03 electron. In our tests an imbalance of under 0.2 electron followed the gradient poorly."]}, "run_times": {"this_property": ["r²SCAN single point with electric field gradients, 2 runs (12 atoms): 14 s (540 k-points) and 18 s (1,092 k-points) on 16 vCPUs (Intel Xeon).", "r²SCAN single point (12 atoms, 540 k-points): 6 s on 16 vCPUs (AMD EPYC).", "Together these used 10 vCPU-minutes."]}}